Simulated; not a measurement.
{"formula": "Ba3In2P4", "space_group": "C2/c", "property": "point defect", "of": {"defect": "Mg on In's site"}, "method": {"name": "r²SCAN+rVV10 supercell at one k-point, searched from several starting structures in PBEsol, corrected for its size, and set against HSE06's band edges", "program": "VASP 6.6.1, with our DFT code for the band edges and the permittivity, and pydefect 0.10.1 for the correction", "known_error": "Twenty-four acceptors' levels were 0.26 eV from measured ones on average, and mostly too deep; formation energies were 0.5 eV off for Schottky and Frenkel pairs, nearly all in halides, and a like calculation of neutral oxygen vacancies was 0.8 eV off."}, "notes": ["Charges from +3 to −1 were calculated, in a supercell of 54 atoms whose images lie 10.9 Å apart. There, at one mean-value k-point, away from Γ, VASP relaxed 15 defect structures with PBEsol, and then, with r²SCAN+rVV10, the best at each charge that the defect held. A relaxation stops, often at its first step in the second functional, once it is predicted to gain under 4 meV more in the first or 8 meV in the second, and that gain is counted. One that runs out of steps may have up to 50 meV left. The size correction (after Kumagai and Oba) uses a static permittivity of 16 to 21 by axis.", "This Mg has no valence electron left to give once the defect's charge is −1, so at +1 the further holes are on the host's atoms. Only the nearest neighbours are listed, so longer bonds may be left out.", "The remaining notes are on the crystal's structure and ground state.", "The gap in r²SCAN+rVV10 is typically 20 to 30% too narrow, by our tests."], "caution": "The crystal's structure or ground state is in some doubt; see the notes after the results.", "structure": {"cell": {"a": 14.012, "b": 10.871, "c": 7.07, "beta": 90.14}, "sites": [["Ba", "4e", 0, 0.0989, 0.25], ["Ba", "8f", 0.1225, 0.3705, 0.5438], ["In", "8f", 0.2037, 0.1224, 0.9158], ["P", "8f", 0.1162, 0.3253, 0.027], ["P", "8f", 0.1581, 0.0854, 0.568]], "relaxed_in": "r²SCAN+rVV10", "starting_structure": "a calculated one from the Materials Project"}, "values": {"host_band_gap_eV": 1.82, "stable_charges": [1, -1], "transition_levels": [{"charges": "+1/-1", "above_valence_band_eV": 0.15, "below_conduction_band_eV": 1.67}], "formation_energy_with_fermi_level_at_valence_band_top_eV": {"+2": 0.88, "+1": 0.74, "-1": 1.04}, "formation_energy_with_fermi_level_in_mid_gap_eV": 0.13, "growth_for_these_energies": {"favours_the_defect": "most", "chemical_potentials_from_elements_at_0_K_eV": {"Mg": -1.23, "In": -0.47}, "in_equilibrium_with": ["solid Ba₃P₄ from the Materials Project", "solid Ba₃InP₃ (structure by analogy)", "solid BaMg₂P₂ from the Materials Project"]}}, "ground_state": {"method": "r²SCAN+rVV10", "program": "our DFT code", "energy_above_hull_meV_per_atom": 0, "magnetic_order": "none"}, "notes_on_the_results": {"notes": ["Aligned by the mean electrostatic potential, HSE06's valence-band top lies 0.22 eV below r²SCAN+rVV10's, and its conduction-band bottom 0.18 eV above r²SCAN+rVV10's, whose gap is 1.42 eV with the supercell's settings. Unless it is said below, a deep level stays put while those edges move, so its depth changes by that edge's shift.", "The level (+1/−1) takes more than one electron at once (negative U), and there the charge 0 lies 0.13 eV higher by a hydrogen-like estimate.", "At a charge of −1, it has 4 P at 2.55 to 2.65 Å, where In had 4 P at 2.57 to 2.64 Å. At a charge of +1, it has 4 P at 2.49 to 2.56 Å and 1 In at 2.93 Å, where In had 4 P at 2.57 to 2.64 Å, and lies 0.5 Å off the site, and 2 P atoms have moved 0.9 Å off their sites, and two P have formed a bond of 2.28 Å.", "With the Fermi level less than 0.78 eV below the conduction-band bottom its energy is below zero, so it would form until it had pushed the Fermi level back.", "The remaining notes are on the crystal's structure and ground state.", "Learned potentials relaxed some other structures of this formula and put them higher, and DFT didn't calculate them, so one may still be lower."]}, "run_times": {"this_property": ["Our DFT code, r²SCAN single point (18 atoms, 24 k-points): 9 s on 4 vCPUs (AMD EPYC).", "Our DFT code, r²SCAN single point (18 atoms, 90 k-points): 9 s on 16 vCPUs (AMD EPYC).", "Our DFT code, r²SCAN single point with band energies, 3 runs (18 atoms, 24 k-points): from 9 s (bands at 15 k-points) to 17 s (bands at 58 k-points) on 16 vCPUs (AMD EPYC), summing to 36 s.", "Our DFT code, HSE06 single point with band energies (18 atoms, 30 k-points, bands at 3 k-points): 4.6 min on 32 vCPUs (AMD EPYC).", "Our DFT code, r²SCAN single point with band energies (18 atoms, 36 k-points, bands at 4 k-points): 23 s on 4 vCPUs (AMD EPYC).", "Our DFT code, r²SCAN DFPT Γ-point phonons, permittivity and Born charges with their ground state (18 atoms, 30 k-points, further k-points of its own for the field's response): 2.4 min on 16 vCPUs (AMD EPYC).", "pydefect, finite-size charge corrections, 16 runs: 2 to 3 s each on 4 vCPUs, summing to 37 s.", "Its runs, timed or not, include those on the perfect crystal, and any on an element, but not those behind its hull of competing phases."]}}